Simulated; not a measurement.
{"formula": "LaRh4In6", "space_group": "I-42m", "property": "electric field gradients and quadrupole couplings", "method": {"name": "r²SCAN", "program": "dft", "known_error": "In our tests on 74 crystals, 83 quadrupole couplings of various elements lay typically 10% from the measured ones, and within 25% four times in five, though small ones can be far off."}, "notes": ["The gradients are for atoms at rest. Vzz is the tensor's principal value of largest size. A coupling is the size of eQVzz/h, for the isotope's tabulated quadrupole moment Q (Stone, IAEA, INDC(NDS)-0833, 2021). A site's number counts its element's sites in the structure's order.", "Spin–orbit coupling is left out, which can move the gradients at and beside In. In our tests it moved some heavy elements' by next to nothing, and Bi's in Bi₂Se₃ by over half."], "caution": "Some of these results are doubtful; see the notes after them.", "structure": {"cell": {"a": 6.928, "c": 9.938}, "sites": [["La", "2a", 0, 0, 0], ["Rh", "8i", 0.1774, 0.1774, 0.4262], ["In", "4c", 0, 0.5, 0], ["In", "8i", 0.1762, 0.1762, 0.7041]], "relaxed_in": "r²SCAN", "starting_structure": "a calculated one from the Alexandria database"}, "values": {"sites": {"La": {"Vzz_1e21_V_per_m2": 10.6, "asymmetry": 0.0, "isotope": "139La", "quadrupole_coupling_size_MHz": 52.8, "highest_NQR_line_MHz": 11.3}, "Rh": {"Vzz_1e21_V_per_m2": 7.14, "asymmetry": 0.06}, "In1": {"Vzz_1e21_V_per_m2": -20.6, "asymmetry": 0.9, "Vzz_axis": "at right angles to c", "isotope": "115In", "quadrupole_coupling_size_MHz": 385, "highest_NQR_line_MHz": 59.8}, "In2": {"Vzz_1e21_V_per_m2": -21.3, "asymmetry": 0.05, "Vzz_axis": "towards a neighbouring Rh", "isotope": "115In", "quadrupole_coupling_size_MHz": 398, "highest_NQR_line_MHz": 66.4}}}, "ground_state": {"method": "r²SCAN", "program": "dft", "energy_above_hull_meV_per_atom": 66, "magnetic_order": "none"}, "notes_on_the_results": {"notes": ["By Löwdin's projections, In1's p orbital along the axis of Vzz holds 0.77 electrons, and the two across it 0.59 each on average; In2's p orbital along the axis of Vzz holds 0.76 electrons, and the two across it 0.56 each on average. These counts move charge from anions to cations, so they compare only between sites with like neighbours, and to about 0.03 electron. In our tests such counts followed large changes of a gradient, but not always those of about 10%.", "At La and Rh, a coarser mesh of k-points may change the gradient by up to a quarter, or by 0.04 × 10²¹ V/m² where it is small.", "Where the asymmetry is near 1, Vzz's sign and axis say little."]}, "run_times": {"this_property": ["r²SCAN single point with electric field gradients (11 atoms, 9×9×9 k-mesh): 17 s on 16 vCPUs (AMD EPYC).", "r²SCAN single point with electric field gradients (11 atoms, 7×7×7 k-mesh): 33 s on 4 vCPUs (AMD EPYC).", "r²SCAN single point (11 atoms, 7×7×7 k-mesh): 44 s on 4 vCPUs (AMD EPYC).", "Together these used 9.7 vCPU-minutes."]}}